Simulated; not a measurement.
{"formula": "Mg2SiO4", "space_group": "Fd-3m", "property": "Seebeck coefficient against doping and temperature", "of": {"carriers": "electrons"}, "method": {"name": "Boltzmann equation at a constant relaxation time, on r²SCAN's bands with spin–orbit coupling", "program": "The DFT code and BoltzTraP2 26.3.1"}, "notes": ["BoltzTraP2 interpolated the bands from 87 k-points that symmetry leaves distinct, and misses further points near the edges by about 1 meV.", "Each mass is that of one parabolic band with as many electrons and the same conductivity or Seebeck coefficient.", "While one sign of carrier conducts, the coefficient depends on how the relaxation time changes with energy, and not on its length. The second set of values has scattering in proportion to the density of states, which in doped crystals missed measurements by more, nearly always falling short, and sometimes had the wrong sign.", "The highest power factor is sought among the dopings of 10¹⁷ to 10²¹ per cm³ that give the coefficient the carriers' own sign, and leave the Fermi level within 0.5 eV of the gap.", "Doping only moves the Fermi level in the static crystal's bands, which is crude at 10²¹ per cm³. Phonon drag and polarons are left out, and whether the crystal can be so doped or so heated isn't calculated.", "The remaining notes are on the crystal's structure and ground state.", "A real form can lie above another if it is made at high pressure or temperature. DFT can also misrank two forms, as r²SCAN puts rutile above anatase, and hcp Co above bcc.", "The gap in r²SCAN is typically 20 to 30% too narrow, by our tests."], "caution": "Some of these results are doubtful; see the notes after them.", "values": {"net_doping_per_cm3": [1e+18, 1e+19, 1e+20, 1e+21], "seebeck_coefficient_microvolt_per_K": {"300 K": [-377, -189, -56, null], "600 K": [-467, -272, -106, null], "900 K": [-520, -324, -145, null]}, "seebeck_coefficient_with_scattering_by_density_of_states_microvolt_per_K": {"300 K": [-328, -148, -35, null], "600 K": [-419, -226, -72, null], "900 K": [-471, -276, -104, null]}, "conductivity_over_relaxation_time_1e18_per_ohm_m_s": {"300 K": [0.069, 0.68, 6.5, null], "600 K": [0.067, 0.67, 6.4, null], "900 K": [0.065, 0.65, 6.3, null]}, "fermi_level_above_the_conduction_band_bottom_eV": {"300 K": [-0.05, 0.02, 0.19, null], "600 K": [-0.15, -0.02, 0.17, null], "900 K": [-0.27, -0.09, 0.15, null]}, "conductivity_mass_in_electron_masses": {"300 K": [0.41, 0.41, 0.43, null], "600 K": [0.42, 0.42, 0.44, null], "900 K": [0.43, 0.43, 0.45, null]}, "seebeck_mass_in_electron_masses": {"300 K": [0.4, 0.4, 0.41, null], "600 K": [0.41, 0.41, 0.41, null], "900 K": [0.41, 0.41, 0.42, null]}, "highest_power_factor_over_relaxation_time_1e10_W_per_m_K2_s": {"300 K": 2.6, "600 K": 7.3, "900 K": 13}, "doping_at_that_power_factor_per_cm3": {"300 K": 2e+19, "600 K": 7e+19, "900 K": 1e+20}, "seebeck_coefficient_at_that_power_factor_microvolt_per_K": {"300 K": -130, "600 K": -131, "900 K": -135}, "gap_of_these_bands_eV": 5.96}, "structure": {"origin_choice": 2, "cell": {"a": 8.061}, "sites": [["Mg", "16c", 0, 0, 0], ["Si", "8b", 0.375, 0.375, 0.375], ["O", "32e", 0.2558, 0.2558, 0.2558]], "relaxed_in": "r²SCAN", "starting_structure": "a calculated one from the Materials Project"}, "ground_state": {"method": "r²SCAN", "program": "dft", "energy_above_hull_meV_per_atom": 55, "magnetic_order": "none"}, "notes_on_the_results": {"notes": ["The bands have a gap of 5.96 eV, against a gap of 5.96 eV without spin–orbit coupling.", "Within 0.3 eV of their bottom, the conduction bands have minima at Γ (one valley).", "A null Seebeck coefficient at one doping is where the Fermi level would lie over 0.5 eV beyond the gap, which wasn't calculated.", "The remaining notes are on the crystal's structure and ground state.", "The crystal lies 55 meV per atom above another structure of this formula, a measured one (COD 9014297) in space group Pnma."], "on_the_method": {"known_error": "In our only tests with gaps over 1 eV in r²SCAN, on three oxides and TiCoSb, whose gaps reach 2.2 eV, it fell short of all 14 measured coefficients, typically by a third."}}, "run_times": {"this_property": ["r²SCAN+SOC single point with band energies, 2 runs (14 atoms, 4×4×4 k-mesh): 7 s (bands at 20 k-points) and 11 s (bands at 85 k-points) on 16 vCPUs (AMD EPYC).", "r²SCAN+SOC single point with band energies (14 atoms, 4×4×4 k-mesh, bands at 10 k-points): 13 s on 4 vCPUs (AMD EPYC).", "BoltzTraP2, band interpolation and Boltzmann transport (14 atoms, 12 bands, 87 irreducible k-points): 7 s on 4 vCPUs (AMD EPYC).", "BoltzTraP2, band interpolation and search for valleys (14 atoms, 12 bands, 87 irreducible k-points): 4 s on 4 vCPUs (AMD EPYC).", "Together these used 6.4 vCPU-minutes."]}}